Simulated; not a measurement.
{"formula": "Co2Pt", "space_group": "Pnma", "property": "Bader charges", "method": {"name": "r²SCAN, with Bader's analysis of the density", "program": "our DFT code", "known_error": "In our tests on over 100 crystals, our DFT code's and VASP's mean charges of an element differed by 0.01 e in the median, and by about 0.3 e at most, in perchlorates, where our DFT code's match a calculation with all the electrons."}, "notes": ["A Bader charge is not an oxidation state: in a salt it's usually smaller, and in an alloy it also counts how the atoms share the space.", "Our own script averages the atoms' charges, and gives any maximum of the density on a bond between two like atoms of a non-metal or metalloid to those atoms.", "Electrons between the atoms, as in an electride, count as an atom's unless the density has a maximum there.", "The values leave out spin–orbit coupling.", "The remaining notes are on the crystal's structure and ground state.", "r²SCAN puts the magnetic metals Cr, Fe and Co too low in energy beside many of their compounds, so one that has been made can seem unstable, most of all where that element is among its competing phases.", "r²SCAN can give a metal moments that are too large, or that the real one lacks, and can choose the wrong order."], "values": {"mean_charges_e": {"Co": 0.38, "Pt": -0.75}, "mean_basin_volumes_Å3": {"Co": 10.3, "Pt": 17.0}}, "structure": {"cell": {"a": 5.188, "b": 3.75, "c": 7.731}, "sites": [["Co", "4c", 0.1098, 0.25, 0.2415], ["Co", "4c", 0.12, 0.25, 0.9198], ["Pt", "4c", 0.1333, 0.25, 0.5884]], "relaxed_in": "r²SCAN", "starting_structure": "a calculated one from the Alexandria database"}, "ground_state": {"method": "r²SCAN", "program": "our DFT code", "energy_above_hull_meV_per_atom": 40, "magnetic_order": "ferromagnetic"}, "run_times": {"this_property": ["Our DFT code, r²SCAN single point with Bader charges (12 atoms, 600 k-points, spin-polarised): 76 s on 16 vCPUs (AMD EPYC)."]}}